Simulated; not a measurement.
{"formula": "Fe5Pt6Ge", "space_group": "Immm", "property": "relaxed structure and formation energy", "method": {"name": "r²SCAN", "program": "our DFT code", "known_error": "On magnetic metals in our tests, it missed measured formation enthalpies by 0.08 eV per atom and volumes by 2% on average. Its competing phases and elements may have used any of our builds. Put on one zero, their energies agreed within 0.13 meV per atom in nine of ten, but about one magnetic run in fifty ended in another state."}, "notes": ["A learned potential took the relaxation's first steps, and DFT finished it. No distortion of lower symmetry was looked for, except any that an order of spins or orbitals brings, so the crystal may be unstable against one.", "The values with spin–orbit coupling rest on a further run, with no atom moved and the spins started along c. All the others leave it out. In our tests on six compounds, our DFT code and VASP differed by 0.01 eV per atom on average in the coupling's effect on the formation energy.", "The hull is built from a list of measured and predicted phases of these elements, in the same method. Most of those were relaxed by a learned potential and then loosely by DFT, which in a few left the potential's cell as it was.", "In our tests the cohesive energies of 22 transition metals missed by 0.4 eV per atom on average, and a compound carries its elements' errors in proportion.", "The states at the Fermi level are averaged over about 0.1 eV.", "A label such as Fe1 counts that element's sites, in the structure's order.", "The formation energy is relative to ferromagnetic bcc Fe, fcc Pt and diamond Ge.", "Our list of phases has no other structure of this formula, so none was compared.", "r²SCAN puts the magnetic metals Cr, Fe and Co too low in energy beside many of their compounds, so one that has been made can seem unstable, most of all where that element is among its competing phases. In our tests, the formation energies of CoSb, Co₂P, Zr₂Co, HfCo₂, FeGe, FeSi and Cr₃Si lay about 0.1 to 0.2 eV per atom above measured ones, but those of Pt's alloys with Cr or Fe (CrPt₃, FePt, FePt₃ and Fe₃Pt) lay about as far below.", "r²SCAN can give a metal moments that are too large, or that the real one lacks, and can choose the wrong order."], "structure": {"cell": {"a": 3.889, "b": 7.432, "c": 11.701}, "sites": [["Fe", "2a", 0, 0, 0], ["Fe", "4i", 0, 0, 0.3164], ["Fe", "4j", 0.5, 0, 0.16], ["Pt", "4h", 0, 0.2408, 0.5], ["Pt", "8l", 0, 0.2565, 0.167], ["Ge", "2d", 0.5, 0, 0.5]], "relaxed_in": "r²SCAN", "before_relaxation": {"source": "a calculated one from the Alexandria database", "space_group": "Immm", "cell": {"a": 3.901, "b": 7.488, "c": 11.739}, "sites": [["Fe", "2a", 0, 0, 0], ["Fe", "4i", 0, 0, 0.3187], ["Fe", "4j", 0.5, 0, 0.1633], ["Pt", "4h", 0, 0.246, 0.5], ["Pt", "8l", 0, 0.2535, 0.1673], ["Ge", "2d", 0.5, 0, 0.5]]}}, "values": {"formation_energy_eV_per_atom": -0.326, "energy_above_hull_meV_per_atom": 36, "cohesive_energy_eV_per_atom": 5.43, "band_gap_eV": 0.0, "states_at_fermi_level_per_eV_per_atom": 0.56, "unenhanced_sommerfeld_coefficient_mJ_per_K2_per_mol_of_atoms": 1.31, "density_g_per_cm3": 14.95, "volume_Å3_per_atom": 14.09, "magnetic_order": "ferromagnetic", "kind_of_order_is_decided_in_this_method": true, "net_moment_μB_per_formula_unit": 17.77, "formation_energy_with_spin_orbit_eV_per_atom": -0.308, "band_gap_with_spin_orbit_eV": 0.0, "states_at_fermi_level_with_spin_orbit_per_eV_per_atom": 0.55, "dimensions_of_bonding": 3, "is_polar": false, "nearest_neighbours_Å": {"Fe–Pt": 2.59, "Pt–Ge": 2.64, "Fe–Fe": 2.67}, "neighbours": {"Fe1": "4 Fe at 2.70 Å and 8 Pt (4 at 2.73 and 4 at 2.74 Å) [cuboctahedron]", "Fe2": "8 Pt (2 at 2.59, 4 at 2.66 and 2 at 2.80 Å), 2 Fe at 2.67 Å and 2 Ge at 2.90 Å [cuboctahedron]", "Fe3": "4 Fe (2 at 2.67 and 2 at 2.70 Å) and 8 Pt (2 at 2.69 and 6 at 2.72 Å) [cuboctahedron]", "Pt1": "2 Ge at 2.64 Å, 6 Fe (2 at 2.69, 2 at 2.74 and 2 at 2.80 Å) and 4 Pt at 2.76 Å [cuboctahedron]", "Pt2": "7 Fe at 2.59 to 2.73 Å, 1 Ge at 2.66 Å and 4 Pt (2 at 2.75 and 2 at 2.76 Å) [cuboctahedron]", "Ge": "8 Pt (4 at 2.64 and 4 at 2.66 Å) and 4 Fe at 2.90 Å [cuboctahedron]"}, "shortest_distances_of_other_pairs_Å": {"Ge–Ge": 3.89}, "lowest_mixture_of_other_formulas": [{"formula": "FePt", "space_group": "P4/mmm", "share_of_atoms": 0.833, "formation_energy_eV_per_atom": -0.341, "structure_is_from": "the Materials Project"}, {"formula": "PtGe", "space_group": "Pnma", "share_of_atoms": 0.167, "formation_energy_eV_per_atom": -0.471, "structure_is_from": "the Materials Project"}], "energy_above_that_mixture_meV_per_atom": 36}, "notes_on_the_results": {"notes": ["The relaxed crystal is itself among the listed phases, one from Alexandria."]}, "run_times": {"relaxation_and_ground_state": ["The learned potential PET-OMat, first guess at the structure, which DFT may not use (12 atoms): 10 s on 4 vCPUs (AMD EPYC).", "Our DFT code, r²SCAN single point, 19 runs: from 9 s (12 atoms, 48 k-points, spin-polarised) to 4.2 min (24 atoms, 180 k-points, spin-polarised, light settings) on 4 vCPUs, summing to 28 min.", "Our DFT code, r²SCAN single point, 9 runs (spin-polarised, light settings): from 13 s to 45 s (both of those: 24 atoms, 180 k-points) on 16 vCPUs, summing to 3.1 min.", "Our DFT code, r²SCAN relaxation (12 atoms, 288 k-points, spin-polarised, 6 steps): 4.4 min on 4 vCPUs (AMD EPYC 7571).", "Our DFT code, r²SCAN relaxation (12 atoms, 540 k-points, spin-polarised, 4 steps): 4 s on one H100 GPU.", "Our DFT code, r²SCAN relaxation, 2 runs (24 atoms, spin-polarised): 42 s (144 k-points, 5 steps) and 1.7 min (135 k-points, 11 steps) on 16 vCPUs.", "Our DFT code, r²SCAN single point, 2 runs (spin-polarised, light settings): 41 s (12 atoms, 300 k-points) and 4.0 min (24 atoms, 150 k-points) on 4 vCPUs.", "Our DFT code, r²SCAN single point with band energies (12 atoms, 540 k-points, bands at 192 k-points, spin-polarised): 4 s on one H100 GPU.", "Our DFT code, r²SCAN single point with density of states (12 atoms, 128 k-points, 1,024-point k-mesh for the density of states, spin-polarised): 59 s on 4 vCPUs (Intel Xeon 6975P-C).", "Our DFT code, r²SCAN+SOC single point with density of states (12 atoms, 128 k-points, 1,024-point k-mesh for the density of states): 10 min on 4 vCPUs (AMD EPYC).", "Together these used 4.7 vCPU-hours and 8 s of an H100."]}}